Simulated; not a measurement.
{"formula": "AlN", "space_group": "Fm-3m", "property": "self-trapping of a carrier as a small polaron", "of": {"carrier": "electron"}, "method": {"name": "r²SCAN supercell at one k-point, searched from several distortions in PBEsol, with the carrier's self-interaction avoided by taking its energy from an orbital of the distorted, neutral cell and its forces from a run with a twentieth of it, and corrected for the cell's size", "program": "VASP 6.6.1, with our DFT code for the permittivities, and pydefect 0.10.1 for the correction", "known_error": "In 34 cases in oxides and halides, of which only three were free holes, it agreed with measurement on whether a carrier traps itself."}, "notes": ["A starting distortion around a single atom was calculated for Al, and for no other element.", "The remaining notes are on the crystal's structure and ground state.", "A real form can lie above another if it is made at high pressure or temperature. DFT can also misrank two forms, as r²SCAN puts rutile above anatase, and hcp Co above bcc.", "The gap in r²SCAN is typically 20 to 30% too narrow, by our tests."], "caution": "The crystal's structure or ground state is in some doubt; see the notes after the results.", "values": {"trapping_energy_eV": 0.0}, "structure": {"cell": {"a": 4.038}, "sites": [["Al", "4a", 0, 0, 0], ["N", "4b", 0.5, 0.5, 0.5]], "relaxed_in": "r²SCAN", "starting_structure": "a calculated one from the Materials Project"}, "ground_state": {"method": "r²SCAN", "program": "our DFT code", "energy_above_hull_meV_per_atom": 169, "magnetic_order": "none"}, "notes_on_the_results": {"notes": ["The supercell has 78 atoms, and its images lie 9.5 Å apart. In that cell, at one mean-value k-point, away from Γ, VASP relaxed two starting distortions with PBEsol, in which none bound the electron, and then the likeliest of them with r²SCAN. In r²SCAN, at that k-point, the undistorted cell's lowest empty orbital is 88% on Al and 12% on N, counting only what lies within spheres about the atoms, which would miss much of it if it is s-like.", "No self-trapped electron was found. Held on and around one Al (one with 6 N neighbours), it costs 1.00 eV more than a free electron at the conduction-band bottom, and is on the verge of spreading out. So the trapping energy is given as 0. A large polaron, wider than the cell, isn't ruled out.", "The remaining notes are on the crystal's structure and ground state.", "The crystal lies 169 meV per atom above another structure of this formula, a measured one (COD 9008860) in space group P6_3mc."]}, "run_times": {"this_property": ["Our DFT code, r²SCAN single point (2 atoms, 8×8×8 k-mesh): 4 s on 4 vCPUs (Intel Xeon).", "Our DFT code, r²SCAN DFPT Γ-point phonons, permittivity and Born charges with their ground state (2 atoms, 8×8×8 k-mesh, further k-points of its own for the field's response): 5 s on 4 vCPUs (AMD EPYC).", "pydefect, finite-size charge corrections, 2 runs: 2 s each on 4 vCPUs."]}}